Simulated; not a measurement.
{"film": "amorphous In–Ga–Zn oxide (In:Ga:Zn = 2:1:3)", "defect": "an oxygen vacancy", "method": "Plane-wave PAW DFT in VASP 6.6.1, with the potentials In_d, Ga_d_GW, Zn, O and H, at 450 eV, in a periodic amorphous cell of about 72 metal atoms, made self-consistent at the one k-point (¼, ¼, ¼). Each run begins with a rough one in PBEsol, which in a charged cell gives a BRMIX warning, as it starts from neutral atoms. Every run is a single point at a structure that r²SCAN relaxed in our DFT code, in a cell that a learned potential had quenched. A defect's structure is a minimum from a search about one site. It needn't be the lowest there, nor its charge the stable one. The cell has one defect for about 100 O, and a uniform background cancels any charge. Its O are matched to the perfect film's by the least movement, which also names any vacant site, and a distance from the defect is from the nearest of that site and its H. r²SCAN and LAK are meta-GGAs, and HSE06 is a screened hybrid. A quadrupole coupling, as NMR sees it, is C_Q = eQV_zz/h, where V_zz is the largest principal value in size of the electric field gradient at the nucleus, with the atoms at rest and no spin. η is that tensor's asymmetry, from 0 to 1, and near 1 the sign of C_Q means little. Q is 2.85783 for ²H, −25.58 for ¹⁷O, 772 for ¹¹⁵In, 107 for ⁷¹Ga and 122 for ⁶⁷Zn, in mb (Pyykkö, Mol. Phys. 116, 1328, 2018), the last good to 8%. The cores are frozen, so their polarisation is left out. The atoms described are any H, any hydroxyl's O, the nearest metal to any H on metal and, where electrons are trapped, the nearby metal or pair of metals whose spheres gain most s electrons in r²SCAN. Beside an H, those must also match the metals that hold the electrons in our DFT code. If that leaves no O or no metal, the most changed one is added, which is that within 4 Å whose 1s level the defect moves most, up or down. In, Ga and Zn count as bonded to O within 2.65, 2.35 and 2.5 Å, and to H within 2.45, 2.2 and 2.25, and H to O within 1.3.", "film's_making": "The film is modelled by 7 cubic, periodic and stoichiometric cells of 162 atoms, with no surface and no hydrogen of their own. A learned potential cooled each from a melt, at 10 K/ps from 1,900 to 700 K, at no pressure. 3 more of this film's cells were dropped for beginning to crystallise. r²SCAN relaxed the cells to zero pressure, though a cube keeps a shear stress of about 1 GPa, and aged them: it put a vacancy (neutral, and +2) or a proton at each O, or a hydride beside each metal atom, relaxed, undid that and relaxed again, and kept any form that was over 0.04 eV lower with no O–O or metal–metal bond. A wider search can still find lower ones. A sputtered or ALD film isn't made so, and its structure may differ.", "known_errors": "Against PySCF's r²SCAN with all electrons in 11 small molecules, the gradients at In, Ga and Zn were on average 10 to 12% too small with the usual potentials, and 2 to 4% with semicore ones, which free the next s and p shells. With either they were about 4% too small at O, and 3% too large at H. In four cells of amorphous InGaZnO₄, semicore potentials raised In's by 10%, Ga's by 9% and Zn's by 4%. No value here is corrected for that. In five defects' cells with the usual potentials, a cutoff of 600 eV or four k-points moved an element's in r²SCAN by under 1% on average. No larger cell was tried, and no second code has repeated a film.", "lab_check": "Against seven measured couplings of Zn, Ga and O in crystalline oxides and hydroxides, r²SCAN's median miss was 20%, which misses our bar of 15%, LAK's 20% and HSE06's 18%. r²SCAN's were 20 to 26% too small at three Ga, 43% at the one Zn, and up to 17% too large at three O. With semicore potentials, which we tried afterwards, its median miss was 18%. We found none at In or H, or in a film.", "series": "Quadrupole couplings: oxygen vacancies in amorphous In–Ga–Zn oxide (In:Ga:Zn = 2:1:3)", "cell": {"name": "cell 6, site 148", "atoms_with_no_defect": "In24 Ga12 Zn36 O90", "side_Å": 12.56, "film's_density_g/cm³": 6.06}, "charge": "+2", "metals_about_the_vacant_site_in_the_perfect_film": "In3Zn", "atoms_within_4_Å_of_the_defect_or_described_below,_by_their_numbers_in_this_cell,_xyz_in_Å": "the vacant site: 0.00 0.00 0.00; O 84: -1.22 -1.59 0.59; Zn 57: 0.64 -1.93 0.66; In 2: 1.85 0.80 0.78; O 125: 1.70 0.61 -1.34; O 130: -0.80 1.23 1.74; In 6: -2.25 0.16 0.77; In 4: 0.01 1.19 -2.35; O 158: -1.26 -0.35 -2.58; O 75: 2.65 -1.24 0.54; O 76: -0.62 2.86 -1.30; O 74: 1.49 2.85 0.80; O 73: -3.11 1.09 -0.90; In 5: -0.47 3.32 1.11; O 147: 1.01 -3.43 -0.49; O 103: 1.02 -2.49 2.50; O 90: 2.13 0.91 2.88; Zn 46: -3.09 -0.51 -2.18; Zn 68: -0.87 0.78 3.67; Ga 24: 2.98 0.17 -2.65", "about_this_form": ["The film doesn't go back once this defect is undone, so its changes include a lasting rearrangement."], "nuclei": [{"nucleus": "¹⁷O of atom 130", "is": "the most changed O within 4 Å", "neighbours_(and_how_many_O_each_metal_has)": "Zn at 1.98 Å (4 O), In at 2.05 Å (4 O), In at 2.22 Å (6 O)", "from_the_defect_Å": 2.28, "in_the_perfect_film": "Zn at 1.97 Å (4 O), In at 2.03 Å (5 O), In at 2.13 Å (6 O)", "moved_from_there_Å": 0.66, "in_the_perfect_film_in_r²SCAN": {"C_Q_MHz": 5.7, "η": 0.28}, "C_Q_MHz": {"r²SCAN": 3.25, "LAK": 2.96, "HSE06": 3.49}, "η": {"r²SCAN": 0.42, "LAK": 0.42, "HSE06": 0.44}}, {"nucleus": "⁶⁷Zn of atom 68", "is": "the most changed metal within 4 Å", "neighbours": "O at 1.93, 1.94, 1.98 and 2.43 Å; nearest metal Zn at 2.92 Å", "from_the_defect_Å": 3.85, "in_the_perfect_film": "O at 1.95, 1.96, 1.97 and 2.21 Å; nearest metal Zn at 2.83 Å", "moved_from_there_Å": 0.54, "in_the_perfect_film_in_r²SCAN": {"C_Q_MHz": 29.1, "η": 0.59}, "C_Q_MHz": {"r²SCAN": 40.1, "LAK": 41.0, "HSE06": 40.6}, "η": {"r²SCAN": 0.17, "LAK": 0.16, "HSE06": 0.17}}], "other_atoms_within_4_Å": {"columns": "the atom (and its neighbours), its distance from the defect in Å, C_Q in MHz in the perfect film in r²SCAN, the same here in r²SCAN, LAK and HSE06, and η here in r²SCAN", "rows": ["O 84 (In2Zn, was In3Zn) 2.09 2.70 5.93 5.42 6.21 0.15", "Zn 57 (4 O) 2.14 17.7 26.9 27.3 27.1 0.20", "In 2 (5 O, was 6 O) 2.16 177 244 242 263 0.20", "O 125 (In2Ga, was In3Ga) 2.25 2.99 6.00 5.57 6.27 0.44", "In 6 (4 O, was 5 O) 2.39 -168 214 210 226 0.45", "In 4 (4 O, was 6 O) 2.64 -164 -127 -125 -138 0.58", "O 158 (InZn2) 2.90 5.10 5.34 4.92 5.57 0.66", "O 75 (In3Zn, was In3) 2.98 5.21 6.39 5.99 6.71 0.57", "O 76 (In4) 3.20 1.56 -2.45 -2.31 -2.55 0.48", "O 74 (In3, was In3Zn) 3.31 -2.68 4.39 4.05 4.68 0.48", "O 73 (In2GaZn) 3.42 -1.99 -2.38 -2.25 -2.54 0.84", "In 5 (6 O) 3.54 125 -215 -214 -225 0.37", "O 147 (In2Zn2) 3.60 1.54 -2.67 -2.49 -2.85 0.94", "O 103 (InGaZn, was In2GaZn) 3.67 -3.27 5.02 4.64 5.26 0.68", "O 90 (In2Zn2) 3.70 -2.94 -2.58 -2.55 -2.59 0.14", "Zn 46 (4 O) 3.82 -21.8 -21.0 -21.3 -22.0 0.23", "Ga 24 (4 O) 3.99 -21.3 27.4 27.5 28.2 0.80"]}, "run_times": ["r²SCAN ground state, with core levels and field gradients, in VASP, 2 runs (161 to 162 atoms): 381 to 612 s each on 16 vCPUs (AMD EPYC, Intel Xeon).", "LAK ground state, with core levels and field gradients, in VASP (161 atoms): 877 s on 16 vCPUs (Intel Xeon).", "HSE06 ground state, with core levels and field gradients, in VASP (161 atoms): 3,221 s on 16 vCPUs (Intel Xeon)."]}